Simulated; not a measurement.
{"formula": "HfAu", "space_group": "P4/nmm", "property": "relaxed structure and ground state", "method": {"name": "PBE", "program": "dft", "in_general": "The crystal is relaxed with density functional theory in a plane-wave PAW code, using PBE, a GGA functional, with spin. DFT starts from a learned potential's guess (PET-MAD or PET-OMat) where that lies near the starting structure, and from the starting structure too where the guess goes far. A few collinear magnetic orders are tried wherever a moment survives, and the relaxation keeps the starting symmetry unless such an order lowers it. All this is at 0 K, for perfectly ordered crystals, without zero-point energy, spin–orbit coupling, a Hubbard U or long-range dispersion forces."}, "structure": {"origin_choice": 2, "cell": {"a": 3.513, "c": 6.374}, "sites": [["Hf", "2c", 0.25, 0.25, 0.1475], ["Au", "2c", 0.25, 0.25, 0.6285]], "relaxed_in": "PBE", "starting_structure": "a calculated one from the Materials Project", "before_relaxation": {"space_group": "P4/nmm", "origin_choice": 2, "cell": {"a": 3.484, "c": 6.321}, "sites": [["Hf", "2c", 0.25, 0.25, 0.1484], ["Au", "2c", 0.25, 0.25, 0.6286]]}}, "values": {"volume_Å3_per_atom": 19.66, "density_g_per_cm3": 15.85, "formation_energy_eV_per_atom": -0.546, "band_gap_eV": 0.0, "magnetic_order": "none"}, "notes_on_the_results": {"notes": ["Relaxed HfAu: space group P4/nmm, 4 atoms in the primitive cell, 19.66 Å³ per atom, 15.85 g/cm³", "Neighbours: Hf has 6 Au (4 at 2.86, 1 at 3.07 and 1 at 3.31 Å) and 8 Hf (4 at 3.12 and 4 at 3.51 Å). Au has 6 Hf (4 at 2.86, 1 at 3.07 and 1 at 3.31 Å) and 4 Au at 2.98 Å.", "Formation energy: −0.546 eV per atom, from hcp Hf (space group P6_3/mmc) and fcc Au (space group Fm-3m).", "Magnetism: no moments. No lower state came from starting with parallel spins.", "Band gap (PBE): none, so it is a metal. The density of states at the Fermi level, averaged over about 0.1 eV, is 0.51 per eV per atom."]}, "run_times": {"this_calculation": ["PBE single point, 4 runs (4 atoms): from 4 s (392 k-points, light settings) to 10 s (392 k-points, spin-polarised, light settings) on 4 vCPUs, summing to 25 s.", "PBE relaxation, 2 runs (4 atoms): 13 s (486 k-points, 6 steps) and 22 s (2,700 k-points, 5 steps) on 4 vCPUs.", "PBE single point with band energies (4 atoms, 576 k-points, bands at 270 k-points): 17 s on 4 vCPUs (AMD EPYC).", "Together these used 5.1 vCPU-minutes."]}}